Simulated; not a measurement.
{"formula": "ZnBeSe2", "space_group": "I-42d", "property": "spin–orbit splittings at the band edges", "method": {"name": "r²SCAN with spin–orbit coupling", "program": "dft", "known_error": "In our tests on 11 semiconductors with no atom heavier than tellurium, r²SCAN's split-off energies were typically 5% under the measured ones (in Carrier and Wei, arXiv:cond-mat/0403409), while its gaps are usually too narrow, and its spin splittings have had only one test against measurement (Sakano et al., arXiv:1205.3005)."}, "notes": ["The bands, and so the gap, were made self-consistent with spin–orbit coupling, with no atom moved.", "The remaining notes are on the crystal's structure and ground state.", "The gap in r²SCAN is typically 20 to 30% too narrow, by our tests."], "structure": {"cell": {"a": 5.434, "c": 10.708}, "sites": [["Zn", "4a", 0, 0, 0], ["Be", "4b", 0, 0, 0.5], ["Se", "8d", 0.2813, 0.25, 0.125]], "relaxed_in": "r²SCAN", "starting_structure": "a calculated one, made by putting other elements into a structure from the Materials Project or the Crystallography Open Database and relaxing it with the learned potential PET-OMat"}, "values": {"r²SCAN_gap_without_the_coupling_eV": 3.16, "r²SCAN_gap_with_the_coupling_eV": 3.04, "valence_top_at": "Γ", "conduction_bottom_at": "Γ", "valence_split_off_energy_eV": 0.4, "valence_spin_splitting_meV": 1, "valence_spin_splitting_coefficient_α_eV_Å": 0.07, "conduction_spin_splitting_meV": 0, "conduction_spin_splitting_coefficient_α_eV_Å": "under 0.05"}, "ground_state": {"method": "r²SCAN", "program": "dft", "energy_above_hull_meV_per_atom": 10, "magnetic_order": "none"}, "notes_on_the_results": {"notes": ["Without the coupling, the valence edge at Γ has three levels within 26 meV. With it, the second pair of levels there lies 17 meV lower than the first, and the third 409 meV lower. That fits one threefold level which the crystal field has split, with a split-off energy of 400 meV, though the levels' orbitals weren't examined.", "Without the coupling, the conduction edge isn't a threefold level that lies clear of the other bands, so it gets no split-off energy.", "Spins at the valence edge: the band's two branches lie within 1 meV of each other. Near Γ they part by 2αk, with a linear coefficient α of 0.07 eV Å across [0 0 1] and next to nothing along it. The spins turn the opposite way to k as k goes round the point, in Dresselhaus's pattern. Their component along any one axis makes up at most 50% of their squared length, with each direction of k weighted by its splitting squared.", "Spins at the conduction edge: the band's two branches lie within 1 meV of each other. Near Γ they have no splitting that is linear in k, or one with a coefficient under 0.05 eV Å."]}, "run_times": {"this_property": ["r²SCAN+SOC single point with band energies (8 atoms, 75 k-points, with a search for the band edges): 48 s on 16 vCPUs (Intel Xeon)."]}}